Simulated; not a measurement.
{"formula": "Co5Rh2", "space_group": "C2/c", "property": "electric field gradients and quadrupole couplings", "method": {"name": "r²SCAN", "program": "dft", "known_error": "In our tests on 74 crystals, none a known magnet or with a U, 83 quadrupole couplings lay typically 10% from the measured ones, but small ones can be far off, and in four salts with nearly degenerate d orbitals Fe's Mössbauer splittings were mostly 1.6 to 3 times too large."}, "notes": ["The gradients are for atoms at rest. Vzz is the tensor's principal value of largest size. A coupling is the size of eQVzz/h, for the isotope's tabulated quadrupole moment Q (Stone, IAEA, INDC(NDS)-0833, 2021). A site's number counts its element's sites in the structure's order.", "The gradients are those of the magnetic state, whose order, uneven filling of the orbitals or slight distortion can give a site a gradient or an asymmetry that the structure's symmetry forbids. Where it makes a site's atoms differ, the largest is given. An NQR line leaves out the hyperfine field of that order, which would split it.", "The remaining notes are on the crystal's structure and ground state.", "r²SCAN puts the magnetic metals Cr, Fe and Co too low in energy beside many of their compounds, so one that has been made can seem unstable, most of all where that element is among its competing phases.", "r²SCAN can give a metal moments that are too large, or that the real one lacks, and can choose the wrong order."], "caution": "Some of these results are doubtful; see the notes after them.", "values": {"sites": {"Co1": {"Vzz_1e21_V_per_m2": 0.9, "asymmetry": 0.43, "Vzz_axis": "at 46° to its shortest bond (to Co)", "isotope": "59Co", "quadrupole_coupling_size_MHz": 9.1, "highest_NQR_line_MHz": 1.91}, "Co2": {"Vzz_1e21_V_per_m2": 1.09, "asymmetry": 0.27, "Vzz_axis": "at 54° to its shortest bond (to Co)", "isotope": "59Co", "quadrupole_coupling_size_MHz": 11.1, "highest_NQR_line_MHz": 2.36}, "Co3": {"Vzz_1e21_V_per_m2": 0.9, "asymmetry": 0.64, "Vzz_axis": "at 18° to its shortest bond (to Co)", "isotope": "59Co", "quadrupole_coupling_size_MHz": 9.13, "highest_NQR_line_MHz": 1.87}, "Rh": {"Vzz_1e21_V_per_m2": 1.15, "asymmetry": 0.82}}}, "structure": {"cell": {"a": 11.326, "b": 4.406, "c": 6.643, "beta": 94.48}, "sites": [["Co", "4e", 0, 0.1681, 0.25], ["Co", "8f", 0.1506, 0.1667, 0.9635], ["Co", "8f", 0.2132, 0.3238, 0.3171], ["Rh", "8f", 0.0749, 0.3232, 0.6055]], "relaxed_in": "r²SCAN", "starting_structure": "a calculated one from the Alexandria database"}, "ground_state": {"method": "r²SCAN", "program": "dft", "energy_above_hull_meV_per_atom": 35, "magnetic_order": "ferromagnetic"}, "notes_on_the_results": {"notes": ["By Löwdin's projections, Co1's d orbitals hold 7.68 electrons, and dxy + dx²−y² − (dxz + dyz)/2 − dz² is −0.01, with z along the axis of Vzz; Co2's d orbitals hold 7.71 electrons, and dxy + dx²−y² − (dxz + dyz)/2 − dz² is +0.02, with z along the axis of Vzz; Co3's d orbitals hold 7.72 electrons, and dxy + dx²−y² − (dxz + dyz)/2 − dz² is −0.01, with z along the axis of Vzz. These counts move charge from anions to cations, so they compare only between sites with like neighbours, and to about 0.03 electron. A positive imbalance makes Vzz more positive, but uneven p orbitals, which aren't counted, often outweigh it.", "At Rh, a coarser mesh of k-points may change the gradient by up to a quarter, or by 0.04 × 10²¹ V/m² where it is small.", "Where the asymmetry is near 1, Vzz's sign and axis say little.", "The remaining notes are on the crystal's structure and ground state.", "The ground state leaves out spin–orbit coupling, which is strong on Rh, and can change or remove the moments, and with them the order and any gap."]}, "run_times": {"this_property": ["r²SCAN single point with electric field gradients, 2 runs (14 atoms, spin-polarised): 61 s (576 k-points) and 2.6 min (1,120 k-points) on 16 vCPUs (AMD EPYC).", "r²SCAN single point (14 atoms, 576 k-points, spin-polarised): 68 s on 16 vCPUs (AMD EPYC).", "Together these used 76 vCPU-minutes."]}}